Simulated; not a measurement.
{"formula": "CaY2F8", "space_group": "C2/m", "property": "refractive index and optical absorption", "method": {"name": "r²SCAN by independent particles, moved to HSE06's gap, without excitons, local fields, phonons or spin–orbit coupling", "program": "dft", "known_error": "In our tests on 54 crystals with direct gaps over 1.2 eV, it missed the refractive index measured below the gap by 3% on average, while Abbe numbers were about a quarter too high, and absorption near the edge was often only half the measured."}, "notes": ["The onsets rest on HSE06's gap, which is too narrow in such halides, and leave out excitons, which lower a real edge and so take back part of that error. In our tests on five, that gap lay from 1.5 eV under the measured edge of absorption to 0.3 above it.", "The remaining notes are on the crystal's structure and ground state.", "The gap of a halide in r²SCAN is typically 25 to 35% too narrow, by our tests."], "values": {"refractive_index_at_long_wavelengths": 1.53, "electronic_permittivity": 2.34, "refractive_index_at_589_nm": 1.54, "refractive_index_at_589_nm_by_polarisation": {"at 25° from c": 1.52, "at 11° from a": 1.54, "along b": 1.55}, "birefringence_at_long_wavelengths": 0.036, "birefringence_at_589_nm": 0.037, "abbe_number": 100, "onset_of_direct_absorption_at_1_per_μm_eV": 9.46, "onset_above_band_gap_eV": 0.11, "onset_of_direct_absorption_at_10_per_μm_eV": 10.39, "direct_absorption_at_589_nm_per_μm": 0, "efficiency_of_an_ideal_solar_cell_0.5_μm_thick_by_direct_absorption_percent": 0.0}, "structure": {"cell": {"a": 6.805, "b": 10.029, "c": 4.189, "beta": 103.78}, "sites": [["Ca", "2a", 0, 0, 0], ["Y", "4h", 0, 0.3195, 0.5], ["F", "4g", 0, 0.2354, 0], ["F", "4i", 0.3676, 0, 0.1954], ["F", "8j", 0.1918, 0.1327, 0.5813]], "relaxed_in": "r²SCAN", "starting_structure": "a guess, made by putting other elements into another crystal's structure, and relaxing or resizing it with learned potentials"}, "ground_state": {"method": "r²SCAN", "program": "dft", "energy_above_hull_meV_per_atom": 64, "magnetic_order": "none"}, "notes_on_the_results": {"notes": ["Every transition is moved up by 1.49 eV, which makes the least direct gap 9.37 eV, as in HSE06. The band gap in HSE06 is 9.35 eV, and without phonons nothing is absorbed between the two.", "The transition across r²SCAN's least direct gap, at Γ, is weak: its Kane energy 2|p|²/m is 0.87 eV, as a mean over polarisations. The first transition at that point whose mean Kane energy is 1 eV or more lies 1.14 eV higher.", "Some polarisation reaches 1 per μm at 9.38 eV, and at 10.10 eV all of them do, a spread of 0.72 eV. The first polarisation lies at 28° from c and the last at 38° from a, 87° apart.", "Up to 16 eV, the mean ε₂, smoothed by 0.1 eV, has a peak of 4.7 at 13.1 eV."]}, "run_times": {"this_property": ["HSE06 single point with band energies (11 atoms, 36 k-points, bands at 5 k-points): 7 s on 16 vCPUs (AMD EPYC).", "r²SCAN single point with independent-particle optics (11 atoms, 128 k-points, 97 bands, k·p interpolation between the k-points): 44 s on 4 vCPUs (AMD EPYC).", "r²SCAN single point with independent-particle optics (11 atoms, 128 k-points, 1 k-point for the optics, 41 empty bands): 15 s on 4 vCPUs (AMD EPYC).", "Together these used 5.8 vCPU-minutes."]}}